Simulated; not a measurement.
{"series": "on α-cristobalite SiO₂(101) with 4.9 single silanols per nm²: MBr₄ binds at O–H and loses Br as HBr", "what_changes": "the central atom M", "about": "These values are gathered from the members' own records, and the series may have further members that aren't given here. A pair of members is compared in the methods that have both. The methods disagree on it if two put it in opposite orders, each by more than any stated margin, and it's otherwise too close to tell if one is within that margin. Signs are counted likewise. A percentage is null where the mean size is within the margin. Agreement between methods doesn't show that they're right.", "quantities": [{"quantity": "the barrier from the lowest earlier minimum on the surface to the saddle, in eV", "methods_and_checks": ["Plane-wave PAW DFT on slabs in VASP 6.6.1, with no zero-point terms. A learned potential proposed the structures, r²SCAN+rVV10 converged them, and any other method is a single point on those. This sort of step missed our check against measurements. Against 4 measured apparent activation energies, of silanes with silica's OH and of water with Al–CH₃, with zero-point terms added, r²SCAN+rVV10 was off by 0.27 eV on average (31% of their mean size), and too low in 2. On the same structures the error was 0.26 eV (30%) in HSE06-D3(BJ), 0.28 eV (33%) in rev-vdW-DF2, 0.48 eV (56%) in RPBE. Of 5 differences over 0.3 eV between those cases, r²SCAN+rVV10 had the right sign in 3, and was off by 0.45 eV (55%) on average. One reference was measured in supercritical CO₂, and one is our slope through two measured rates. No barrier of a metal precursor, or on a nitride, was checked. As a rough test of energies, one molecule's ligand exchanges in r²SCAN+rVV10 released this share of a whole cycle's measured heat, which includes the film's condensation: 72% for Al₂O₃. These checks, and any counts of repeated searches, are from calculations in our DFT code, another code. On our DFT code's structures for 81 cases, VASP's barriers and energies differed from that code's by a mean 0.016 eV in r²SCAN+rVV10 (1.4% of their mean size), by 0.009 eV or less in HSE06-D3(BJ) and RPBE (under 1%), and by 0.031 eV in rev-vdW-DF2 (3%). In the 38 quickest of 64 cases that were repeated whole, r²SCAN+rVV10's values differed by a median 0.013 eV (1%). But three of those searches ended with another path or site, and had values up to fourfold, or 1.5 eV, apart. RPBE has no dispersion term, so can put a state that dispersion binds, as it does a large adsorbed molecule, far too high. The methods' agreement is therefore also counted without it. A value “on a cluster” is a hybrid's on the slab, corrected to the named method on a cluster that is cut from it, and so isn't independent of that hybrid's."], "members": [{"member": "Ge", "r²SCAN+rVV10": 0.94, "CCSD(T) on a cluster": 1.09, "HSE06-D3(BJ)": 1.0, "rev-vdW-DF2": 0.93, "RPBE": 1.1, "ωB97M-V on a cluster": 1.02}, {"member": "Sn", "r²SCAN+rVV10": 0.77, "HSE06-D3(BJ)": 0.86, "rev-vdW-DF2": 0.77, "RPBE": 1.14, "ωB97M-V on a cluster": 0.97}, {"member": "Ti", "r²SCAN+rVV10": 0.66, "HSE06-D3(BJ)": 0.66, "rev-vdW-DF2": 0.6, "RPBE": 0.85, "ωB97M-V on a cluster": 0.75}, {"member": "Zr", "note": "Its value was withheld."}], "agreement": {"margin": 0.03, "all methods but CCSD(T) on a cluster and RPBE and ωB97M-V on a cluster": {"on_each_member's_sign": {"agree": 3, "disagree": 0}, "on_each_pair's_order": {"agree": 3, "disagree": 0}}, "all methods": {"on_each_member's_sign": {"agree": 3, "disagree": 0}, "on_each_pair's_order": {"agree": 2, "disagree": 1}}, "HSE06-D3(BJ) against r²SCAN+rVV10": {"on_each_member's_sign": {"agree": 3, "disagree": 0}, "on_each_pair's_order": {"agree": 3, "disagree": 0}, "mean_difference": 0.05, "mean_absolute_difference_as_percent_of_the_mean_size": 6.3, "mean_absolute_difference_in_changes_between_members_as_percent_of_their_mean_size": 32.1}, "rev-vdW-DF2 against r²SCAN+rVV10": {"on_each_member's_sign": {"agree": 3, "disagree": 0}, "on_each_pair's_order": {"agree": 3, "disagree": 0}, "mean_difference": -0.0233, "mean_absolute_difference_as_percent_of_the_mean_size": 3.0, "mean_absolute_difference_in_changes_between_members_as_percent_of_their_mean_size": 21.4}, "RPBE against r²SCAN+rVV10": {"on_each_member's_sign": {"agree": 3, "disagree": 0}, "on_each_pair's_order": {"agree": 2, "disagree": 1}, "mean_difference": 0.24, "mean_absolute_difference_as_percent_of_the_mean_size": 30.4, "mean_absolute_difference_in_changes_between_members_as_percent_of_their_mean_size": 75.0}, "ωB97M-V on a cluster against r²SCAN+rVV10": {"on_each_member's_sign": {"agree": 3, "disagree": 0}, "on_each_pair's_order": {"agree": 3, "disagree": 0}, "mean_difference": 0.123, "mean_absolute_difference_as_percent_of_the_mean_size": 15.6, "mean_absolute_difference_in_changes_between_members_as_percent_of_their_mean_size": 42.9}}}, {"quantity": "the largest rise on the whole way from the reactants to the products, any desorption included, in eV", "methods_and_checks": ["Plane-wave PAW DFT on slabs in VASP 6.6.1, with no zero-point terms. A learned potential proposed the structures, r²SCAN+rVV10 converged them, and any other method is a single point on those. This sort of step missed our check against measurements. Against 4 measured apparent activation energies, of silanes with silica's OH and of water with Al–CH₃, with zero-point terms added, r²SCAN+rVV10 was off by 0.27 eV on average (31% of their mean size), and too low in 2. On the same structures the error was 0.26 eV (30%) in HSE06-D3(BJ), 0.28 eV (33%) in rev-vdW-DF2, 0.48 eV (56%) in RPBE. Of 5 differences over 0.3 eV between those cases, r²SCAN+rVV10 had the right sign in 3, and was off by 0.45 eV (55%) on average. One reference was measured in supercritical CO₂, and one is our slope through two measured rates. No barrier of a metal precursor, or on a nitride, was checked. As a rough test of energies, one molecule's ligand exchanges in r²SCAN+rVV10 released this share of a whole cycle's measured heat, which includes the film's condensation: 72% for Al₂O₃. These checks, and any counts of repeated searches, are from calculations in our DFT code, another code. On our DFT code's structures for 81 cases, VASP's barriers and energies differed from that code's by a mean 0.016 eV in r²SCAN+rVV10 (1.4% of their mean size), by 0.009 eV or less in HSE06-D3(BJ) and RPBE (under 1%), and by 0.031 eV in rev-vdW-DF2 (3%). In the 38 quickest of 64 cases that were repeated whole, r²SCAN+rVV10's values differed by a median 0.013 eV (1%). But three of those searches ended with another path or site, and had values up to fourfold, or 1.5 eV, apart. RPBE has no dispersion term, so can put a state that dispersion binds, as it does a large adsorbed molecule, far too high. The methods' agreement is therefore also counted without it. A value “on a cluster” is a hybrid's on the slab, corrected to the named method on a cluster that is cut from it, and so isn't independent of that hybrid's."], "members": [{"member": "Ge", "r²SCAN+rVV10": 0.94, "CCSD(T) on a cluster": 1.09, "HSE06-D3(BJ)": 1.0, "rev-vdW-DF2": 0.93, "RPBE": 1.41, "ωB97M-V on a cluster": 1.02}, {"member": "Sn", "r²SCAN+rVV10": 1.09, "HSE06-D3(BJ)": 1.08, "rev-vdW-DF2": 1.03, "RPBE": 1.46, "ωB97M-V on a cluster": 1.04}, {"member": "Ti", "r²SCAN+rVV10": 0.66, "HSE06-D3(BJ)": 0.66, "rev-vdW-DF2": 0.6, "RPBE": 1.15, "ωB97M-V on a cluster": 0.75}, {"member": "Zr", "note": "Its value was withheld."}], "agreement": {"margin": 0.03, "all methods but CCSD(T) on a cluster and RPBE and ωB97M-V on a cluster": {"on_each_member's_sign": {"agree": 3, "disagree": 0}, "on_each_pair's_order": {"agree": 3, "disagree": 0}}, "all methods": {"on_each_member's_sign": {"agree": 3, "disagree": 0}, "on_each_pair's_order": {"agree": 2, "disagree": 0, "too_close_to_tell": 1}}, "HSE06-D3(BJ) against r²SCAN+rVV10": {"on_each_member's_sign": {"agree": 3, "disagree": 0}, "on_each_pair's_order": {"agree": 3, "disagree": 0}, "mean_difference": 0.0167, "mean_absolute_difference_as_percent_of_the_mean_size": 2.6, "mean_absolute_difference_in_changes_between_members_as_percent_of_their_mean_size": 16.3}, "rev-vdW-DF2 against r²SCAN+rVV10": {"on_each_member's_sign": {"agree": 3, "disagree": 0}, "on_each_pair's_order": {"agree": 3, "disagree": 0}, "mean_difference": -0.0433, "mean_absolute_difference_as_percent_of_the_mean_size": 4.8, "mean_absolute_difference_in_changes_between_members_as_percent_of_their_mean_size": 11.6}, "RPBE against r²SCAN+rVV10": {"on_each_member's_sign": {"agree": 3, "disagree": 0}, "on_each_pair's_order": {"agree": 3, "disagree": 0}, "mean_difference": 0.443, "mean_absolute_difference_as_percent_of_the_mean_size": 49.4, "mean_absolute_difference_in_changes_between_members_as_percent_of_their_mean_size": 27.9}, "ωB97M-V on a cluster against r²SCAN+rVV10": {"on_each_member's_sign": {"agree": 3, "disagree": 0}, "on_each_pair's_order": {"agree": 2, "disagree": 0, "too_close_to_tell": 1}, "mean_difference": 0.04, "mean_absolute_difference_as_percent_of_the_mean_size": 8.2, "mean_absolute_difference_in_changes_between_members_as_percent_of_their_mean_size": 32.6}}}, {"quantity": "the saddle's energy from the gas, in eV", "methods_and_checks": ["Plane-wave PAW DFT on slabs in VASP 6.6.1, with no zero-point terms. A learned potential proposed the structures, r²SCAN+rVV10 converged them, and any other method is a single point on those. This sort of step missed our check against measurements. Against 4 measured apparent activation energies, of silanes with silica's OH and of water with Al–CH₃, with zero-point terms added, r²SCAN+rVV10 was off by 0.27 eV on average (31% of their mean size), and too low in 2. On the same structures the error was 0.26 eV (30%) in HSE06-D3(BJ), 0.28 eV (33%) in rev-vdW-DF2, 0.48 eV (56%) in RPBE. Of 5 differences over 0.3 eV between those cases, r²SCAN+rVV10 had the right sign in 3, and was off by 0.45 eV (55%) on average. One reference was measured in supercritical CO₂, and one is our slope through two measured rates. No barrier of a metal precursor, or on a nitride, was checked. As a rough test of energies, one molecule's ligand exchanges in r²SCAN+rVV10 released this share of a whole cycle's measured heat, which includes the film's condensation: 72% for Al₂O₃. These checks, and any counts of repeated searches, are from calculations in our DFT code, another code. On our DFT code's structures for 81 cases, VASP's barriers and energies differed from that code's by a mean 0.016 eV in r²SCAN+rVV10 (1.4% of their mean size), by 0.009 eV or less in HSE06-D3(BJ) and RPBE (under 1%), and by 0.031 eV in rev-vdW-DF2 (3%). In the 38 quickest of 64 cases that were repeated whole, r²SCAN+rVV10's values differed by a median 0.013 eV (1%). But three of those searches ended with another path or site, and had values up to fourfold, or 1.5 eV, apart. RPBE has no dispersion term, so can put a state that dispersion binds, as it does a large adsorbed molecule, far too high. The methods' agreement is therefore also counted without it. A value “on a cluster” is a hybrid's on the slab, corrected to the named method on a cluster that is cut from it, and so isn't independent of that hybrid's."], "members": [{"member": "Ge", "r²SCAN+rVV10": 0.42, "CCSD(T) on a cluster": 0.42, "HSE06-D3(BJ)": 0.3, "rev-vdW-DF2": 0.45, "RPBE": 1.41, "ωB97M-V on a cluster": 0.34}, {"member": "Sn", "r²SCAN+rVV10": 0.17, "HSE06-D3(BJ)": 0.15, "rev-vdW-DF2": 0.25, "RPBE": 1.46, "ωB97M-V on a cluster": 0.24}, {"member": "Ti", "r²SCAN+rVV10": -0.03, "HSE06-D3(BJ)": -0.18, "rev-vdW-DF2": 0.01, "RPBE": 1.15, "ωB97M-V on a cluster": -0.08}, {"member": "Zr", "note": "Its value was withheld."}], "agreement": {"margin": 0.03, "all methods but CCSD(T) on a cluster and RPBE and ωB97M-V on a cluster": {"on_each_member's_sign": {"agree": 2, "disagree": 0, "too_close_to_tell": 1}, "on_each_pair's_order": {"agree": 3, "disagree": 0}}, "all methods": {"on_each_member's_sign": {"agree": 2, "disagree": 1}, "on_each_pair's_order": {"agree": 2, "disagree": 1}}, "HSE06-D3(BJ) against r²SCAN+rVV10": {"on_each_member's_sign": {"agree": 2, "disagree": 0, "too_close_to_tell": 1}, "on_each_pair's_order": {"agree": 3, "disagree": 0}, "mean_difference": -0.0967, "mean_absolute_difference_as_percent_of_the_mean_size": 46.8, "mean_absolute_difference_in_changes_between_members_as_percent_of_their_mean_size": 28.9}, "rev-vdW-DF2 against r²SCAN+rVV10": {"on_each_member's_sign": {"agree": 2, "disagree": 0, "too_close_to_tell": 1}, "on_each_pair's_order": {"agree": 3, "disagree": 0}, "mean_difference": 0.05, "mean_absolute_difference_as_percent_of_the_mean_size": 24.2, "mean_absolute_difference_in_changes_between_members_as_percent_of_their_mean_size": 11.1}, "RPBE against r²SCAN+rVV10": {"on_each_member's_sign": {"agree": 2, "disagree": 0, "too_close_to_tell": 1}, "on_each_pair's_order": {"agree": 2, "disagree": 1}, "mean_difference": 1.15, "mean_absolute_difference_as_percent_of_the_mean_size": 558.1, "mean_absolute_difference_in_changes_between_members_as_percent_of_their_mean_size": 66.7}, "ωB97M-V on a cluster against r²SCAN+rVV10": {"on_each_member's_sign": {"agree": 2, "disagree": 0, "too_close_to_tell": 1}, "on_each_pair's_order": {"agree": 3, "disagree": 0}, "mean_difference": -0.02, "mean_absolute_difference_as_percent_of_the_mean_size": 32.3, "mean_absolute_difference_in_changes_between_members_as_percent_of_their_mean_size": 33.3}}}, {"quantity": "the adsorption energy, in eV", "methods_and_checks": ["Plane-wave PAW DFT on slabs in VASP 6.6.1, with no zero-point terms. A learned potential proposed the structures, r²SCAN+rVV10 converged them, and any other method is a single point on those. This sort of step missed our check against measurements. Against 4 measured apparent activation energies, of silanes with silica's OH and of water with Al–CH₃, with zero-point terms added, r²SCAN+rVV10 was off by 0.27 eV on average (31% of their mean size), and too low in 2. On the same structures the error was 0.26 eV (30%) in HSE06-D3(BJ), 0.28 eV (33%) in rev-vdW-DF2, 0.48 eV (56%) in RPBE. Of 5 differences over 0.3 eV between those cases, r²SCAN+rVV10 had the right sign in 3, and was off by 0.45 eV (55%) on average. One reference was measured in supercritical CO₂, and one is our slope through two measured rates. No barrier of a metal precursor, or on a nitride, was checked. As a rough test of energies, one molecule's ligand exchanges in r²SCAN+rVV10 released this share of a whole cycle's measured heat, which includes the film's condensation: 72% for Al₂O₃. These checks, and any counts of repeated searches, are from calculations in our DFT code, another code. On our DFT code's structures for 81 cases, VASP's barriers and energies differed from that code's by a mean 0.016 eV in r²SCAN+rVV10 (1.4% of their mean size), by 0.009 eV or less in HSE06-D3(BJ) and RPBE (under 1%), and by 0.031 eV in rev-vdW-DF2 (3%). In the 38 quickest of 64 cases that were repeated whole, r²SCAN+rVV10's values differed by a median 0.013 eV (1%). But three of those searches ended with another path or site, and had values up to fourfold, or 1.5 eV, apart. RPBE has no dispersion term, so can put a state that dispersion binds, as it does a large adsorbed molecule, far too high. The methods' agreement is therefore also counted without it. A value “on a cluster” is a hybrid's on the slab, corrected to the named method on a cluster that is cut from it, and so isn't independent of that hybrid's."], "members": [{"member": "Ge", "r²SCAN+rVV10": -0.53, "CCSD(T) on a cluster": -0.67, "HSE06-D3(BJ)": -0.7, "rev-vdW-DF2": -0.48, "RPBE": 0.31, "ωB97M-V on a cluster": -0.68}, {"member": "Sn", "r²SCAN+rVV10": -0.6, "HSE06-D3(BJ)": -0.71, "rev-vdW-DF2": -0.51, "RPBE": 0.32, "ωB97M-V on a cluster": -0.73}, {"member": "Ti", "r²SCAN+rVV10": -0.69, "HSE06-D3(BJ)": -0.84, "rev-vdW-DF2": -0.58, "RPBE": 0.3, "ωB97M-V on a cluster": -0.83}, {"member": "Zr", "r²SCAN+rVV10": -1.1, "HSE06-D3(BJ)": -1.23, "rev-vdW-DF2": -0.92, "RPBE": 0.35, "ωB97M-V on a cluster": -1.34}], "agreement": {"margin": 0.03, "all methods but CCSD(T) on a cluster and RPBE and ωB97M-V on a cluster": {"on_each_member's_sign": {"agree": 4, "disagree": 0}, "on_each_pair's_order": {"agree": 5, "disagree": 0, "too_close_to_tell": 1}}, "all methods": {"on_each_member's_sign": {"agree": 0, "disagree": 4}, "on_each_pair's_order": {"agree": 0, "disagree": 2, "too_close_to_tell": 4}}, "HSE06-D3(BJ) against r²SCAN+rVV10": {"on_each_member's_sign": {"agree": 4, "disagree": 0}, "on_each_pair's_order": {"agree": 5, "disagree": 0, "too_close_to_tell": 1}, "mean_difference": -0.14, "mean_absolute_difference_as_percent_of_the_mean_size": 19.2, "mean_absolute_difference_in_changes_between_members_as_percent_of_their_mean_size": 11.1}, "rev-vdW-DF2 against r²SCAN+rVV10": {"on_each_member's_sign": {"agree": 4, "disagree": 0}, "on_each_pair's_order": {"agree": 5, "disagree": 0, "too_close_to_tell": 1}, "mean_difference": 0.108, "mean_absolute_difference_as_percent_of_the_mean_size": 14.7, "mean_absolute_difference_in_changes_between_members_as_percent_of_their_mean_size": 22.8}, "RPBE against r²SCAN+rVV10": {"on_each_member's_sign": {"agree": 0, "disagree": 4}, "on_each_pair's_order": {"agree": 0, "disagree": 2, "too_close_to_tell": 4}, "mean_difference": 1.05, "mean_absolute_difference_as_percent_of_the_mean_size": 143.8, "mean_absolute_difference_in_changes_between_members_as_percent_of_their_mean_size": 105.6}, "ωB97M-V on a cluster against r²SCAN+rVV10": {"on_each_member's_sign": {"agree": 4, "disagree": 0}, "on_each_pair's_order": {"agree": 6, "disagree": 0}, "mean_difference": -0.165, "mean_absolute_difference_as_percent_of_the_mean_size": 22.6, "mean_absolute_difference_in_changes_between_members_as_percent_of_their_mean_size": 18.9}}}, {"quantity": "the reaction energy, in eV", "methods_and_checks": ["Plane-wave PAW DFT on slabs in VASP 6.6.1, with no zero-point terms. A learned potential proposed the structures, r²SCAN+rVV10 converged them, and any other method is a single point on those. This sort of step missed our check against measurements. Against 4 measured apparent activation energies, of silanes with silica's OH and of water with Al–CH₃, with zero-point terms added, r²SCAN+rVV10 was off by 0.27 eV on average (31% of their mean size), and too low in 2. On the same structures the error was 0.26 eV (30%) in HSE06-D3(BJ), 0.28 eV (33%) in rev-vdW-DF2, 0.48 eV (56%) in RPBE. Of 5 differences over 0.3 eV between those cases, r²SCAN+rVV10 had the right sign in 3, and was off by 0.45 eV (55%) on average. One reference was measured in supercritical CO₂, and one is our slope through two measured rates. No barrier of a metal precursor, or on a nitride, was checked. As a rough test of energies, one molecule's ligand exchanges in r²SCAN+rVV10 released this share of a whole cycle's measured heat, which includes the film's condensation: 72% for Al₂O₃. These checks, and any counts of repeated searches, are from calculations in our DFT code, another code. On our DFT code's structures for 81 cases, VASP's barriers and energies differed from that code's by a mean 0.016 eV in r²SCAN+rVV10 (1.4% of their mean size), by 0.009 eV or less in HSE06-D3(BJ) and RPBE (under 1%), and by 0.031 eV in rev-vdW-DF2 (3%). In the 38 quickest of 64 cases that were repeated whole, r²SCAN+rVV10's values differed by a median 0.013 eV (1%). But three of those searches ended with another path or site, and had values up to fourfold, or 1.5 eV, apart. RPBE has no dispersion term, so can put a state that dispersion binds, as it does a large adsorbed molecule, far too high. The methods' agreement is therefore also counted without it. A value “on a cluster” is a hybrid's on the slab, corrected to the named method on a cluster that is cut from it, and so isn't independent of that hybrid's."], "members": [{"member": "Ge", "note": "In RPBE another of its products lies lower.", "r²SCAN+rVV10": 0.09, "HSE06-D3(BJ)": -0.04, "rev-vdW-DF2": 0.15, "RPBE": 0.68}, {"member": "Sn", "r²SCAN+rVV10": 0.39, "HSE06-D3(BJ)": 0.26, "rev-vdW-DF2": 0.41, "RPBE": 0.91}, {"member": "Ti", "r²SCAN+rVV10": -0.24, "HSE06-D3(BJ)": -0.44, "rev-vdW-DF2": -0.21, "RPBE": 0.21, "ωB97M-V on a cluster": -0.52}, {"member": "Zr", "r²SCAN+rVV10": -0.58, "HSE06-D3(BJ)": -0.72, "rev-vdW-DF2": -0.49, "RPBE": 0.25}], "agreement": {"margin": 0.03, "all methods but RPBE and ωB97M-V on a cluster": {"on_each_member's_sign": {"agree": 3, "disagree": 1}, "on_each_pair's_order": {"agree": 6, "disagree": 0}}, "all methods": {"on_each_member's_sign": {"agree": 1, "disagree": 3}, "on_each_pair's_order": {"agree": 5, "disagree": 1}}, "HSE06-D3(BJ) against r²SCAN+rVV10": {"on_each_member's_sign": {"agree": 3, "disagree": 1}, "on_each_pair's_order": {"agree": 6, "disagree": 0}, "mean_difference": -0.15, "mean_absolute_difference_as_percent_of_the_mean_size": 46.2, "mean_absolute_difference_in_changes_between_members_as_percent_of_their_mean_size": 6.8}, "rev-vdW-DF2 against r²SCAN+rVV10": {"on_each_member's_sign": {"agree": 4, "disagree": 0}, "on_each_pair's_order": {"agree": 6, "disagree": 0}, "mean_difference": 0.05, "mean_absolute_difference_as_percent_of_the_mean_size": 15.4, "mean_absolute_difference_in_changes_between_members_as_percent_of_their_mean_size": 7.4}, "RPBE against r²SCAN+rVV10": {"on_each_member's_sign": {"agree": 2, "disagree": 2}, "on_each_pair's_order": {"agree": 5, "disagree": 1}, "mean_difference": 0.598, "mean_absolute_difference_as_percent_of_the_mean_size": 183.8, "mean_absolute_difference_in_changes_between_members_as_percent_of_their_mean_size": 37.3}}}]}